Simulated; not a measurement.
{"formula": "YScO3", "space_group": "Ibca", "property": "barrier to an ion's migration", "of": {"ion": "O", "charge": -2, "mechanism": "vacancy", "path": "the easiest that leads in all three directions"}, "method": {"name": "r²SCAN in a supercell, on paths from nudged elastic bands in the learned potential PET-MAD", "program": "The DFT code, with UPET 0.3.1 and ASE 3.30 for the paths", "known_error": "For doubly charged ions in crystals without moments we have compared only four barriers with measurements, which plain r²SCAN missed by 0.1 to 0.3 eV, three of them too low."}, "notes": ["The barrier is the least energy, above the lowest form of one isolated vacancy, at which the hops that were found join into one network in three directions. The energy to make the vacancy, its binding to other defects, and zero-point motion are left out.", "The supercell has 80 atoms and repeats every 10.2 Å, with the crystal's lattice held. The vacancy is made by removing O²⁻, against a uniform background charge, so no polaron goes with it.", "The potential's own figures come from structures that the learned potential PET-MAD relaxed and DFT didn't. The potential was trained on r²SCAN, and has no notion of charge.", "An element's sites are numbered in the order in which the structure lists them.", "The search follows a limited number of forms and hops, and can miss a lower path.", "Fixed settings of the search for hops, unless a run says otherwise: BFGS relaxes the defect's forms to 0.015 eV/Å or for 150 steps, whichever comes first. Each hop is first relaxed halfway along, in up to 5 of the roomiest ways past the atoms in between. Only hops that may bear on a barrier, and a few more, get a band, by one of those ways. Another way gets one only if its middle lies below that band's top, so a lower way can be missed. A band starts with 5 to 9 images between its ends, and has springs of 1 eV/Å² and the improved tangent. FIRE moves it to 0.3 eV/Å or for 25 steps, and then, with its top image climbing and looser limits for the others, to 0.04 eV/Å or for 80 steps. A band that passes a resting place is split there. A top image that hasn't settled is then moved on its own, by BFGS. A hop is given up if its ends relax to other places, if over 0.12 eV/Å is left on its top image, or if an atom jumps over 2.2 Å between images. In a larger cell BFGS relaxes each form and saddle to 0.01 eV/Å or for 110 steps, with a saddle kept from moving along its band. Any band still running 120 minutes into the search is stopped, and so is any relaxation at 180 minutes.", "Fixed settings of DFT's correction of a hop: it takes up to 10 quasi-Newton steps, which start from the potential's force constants and move no atom over 0.2 Å. They end once the next is predicted to change the energy by under 0.02 eV, or 0.06 after the last that is allowed, and that change is added. A saddle whose first forces reach 0.15 eV/Å (rms) is also tested by a step off it, if any step is left.", "The remaining notes are on the crystal's structure and ground state.", "The gap in r²SCAN is typically 20 to 30% too narrow, by our tests."], "caution": "Some of these results are doubtful; see the notes after them.", "structure": {"cell": {"a": 10.187, "b": 10.213, "c": 10.293}, "sites": [["Y", "8d", 0.25, 0.0322, 0], ["Y", "8e", 0, 0.25, 0.0361], ["Sc", "8b", 0.25, 0.25, 0.25], ["Sc", "8c", 0.4626, 0, 0.25], ["O", "16f", 0.1098, 0.1505, 0.8744], ["O", "16f", 0.1163, 0.1082, 0.1616], ["O", "16f", 0.1577, 0.1224, 0.6182]], "relaxed_in": "r²SCAN", "starting_structure": "an ordered model of a disordered alloy, made by putting other elements into a structure from the Materials Project or the Crystallography Open Database and relaxing it with the learned potential PET-OMat"}, "values": {"barrier_in_all_three_directions_eV": 0.97, "hops_calculated_in_DFT": [{"between": "O2 and O3", "length_Å": 2.83, "saddle_above_the_lowest_form_eV": 0.58}, {"between": "O1 and O3", "length_Å": 2.83, "saddle_above_the_lowest_form_eV": 0.74}, {"between": "O2 and O3", "length_Å": 2.82, "saddle_above_the_lowest_form_eV": 0.87}, {"between": "O2 and O2", "length_Å": 2.86, "direction": "in the bc plane", "saddle_above_the_lowest_form_eV": 0.97}, {"between": "O2 and O1", "length_Å": 2.99, "saddle_above_the_lowest_form_eV": 0.99}, {"between": "O1 and O3", "length_Å": 3.32, "direction": "along ⟨110⟩", "saddle_above_the_lowest_form_eV": 1.0}, {"between": "O1 and O3", "length_Å": 2.7, "saddle_above_the_lowest_form_eV": 1.07}], "energy_above_the_lowest_form_eV": {"O2": 0.0, "O1": 0.18, "O3": 0.26}, "neighbours_of_the_moving_ion": {"at_the_limiting_saddle": "1 Sc at 1.93 Å and 2 Y at 2.81 to 2.91 Å", "nearest_other_atom_there": "Sc at 2.91 Å", "nearest_Sc_there_had_they_not_moved": "1.74 Å", "nearest_Sc_when_it_is_on_its_lattice_site": "2 at 2.12 to 2.19 Å"}, "by_the_learned_potential_alone": {"barrier_in_all_three_directions_without_size_correction_eV": 1.07, "energies_along_the_limiting_hop_without_size_correction_eV": [0.0, 0.34, 0.85, 1.07, 0.83, 0.33, 0.01], "limiting_hop_bows_by_Å": 0.3}}, "ground_state": {"method": "r²SCAN", "program": "dft", "energy_above_hull_meV_per_atom": 38, "magnetic_order": "none"}, "notes_on_the_results": {"notes": ["As the potential relaxes it in this supercell, without DFT, the vacancy is lowest at O2. It is 0.17 eV higher at O1 and 0.23 eV higher at O3.", "For 1 of the other forms and 3 of the other saddles, DFT's energy is that of a structure which the potential relaxed and DFT didn't, since DFT's forces on it were already small. The path also needs 1 other kind of hop, with a lower saddle, which this calculation left to the potential.", "The barrier isn't corrected for the strain between the defect and its periodic copies, which is often worth 0.1 eV. The potential's correction, from a cell of 320 atoms (17.7 Å), wasn't applied, since its energies shift there against each other by up to 0.18 eV, which is more than strain would explain, so the cell's size may matter more than usual. By a sum over point charges, the charge's interaction with its copies makes the barrier too high by about 0.4 eV divided by the static permittivity, which wasn't calculated.", "On the potential's vacancy and saddle, r²SCAN found forces of 0.08 eV/Å (rms). Relaxing them in r²SCAN moved atoms by up to 0.03 Å. That took 1 step for the vacancy and 1 step for the saddle.", "Of 26 candidate hops, the potential has a finished band for 10. With no correction for the cell's size, it has the limiting hop's top at 1.07 eV. The lowest hops that this calculation left to the potential are one from O3 to O3, of 3.08 Å in the ac plane, with its top at 0.51 eV; one from O2 to O1, of 2.85 Å, at 1.18 eV. Those with no finished band include one from O2 to O1, of 3.52 Å, whose roughly relaxed middle lies at 1.31 eV.", "The easiest path, which crosses the crystal along a, takes 0.87 eV, by a calculation that rests partly on structures which only the potential relaxed.", "In the supercell the potential has 0.96 eV for the saddle that limits its own easiest path, and on the same structures, with no atom moved, a second potential, PET-OMat, has 0.91 eV.", "The remaining notes are on the crystal's structure and ground state.", "Another structure of this formula, one from the Materials Project in space group Pnma, lies 23 meV per atom below the crystal."]}, "run_times": {"this_property": ["The learned potential PET-MAD, relaxations and nudged elastic bands for a vacancy's hops, then single points of the smaller cell in PET-OMat (79 atoms, at least 10 paths, minima and saddles relaxed again with 319 atoms): 46 min on 16 vCPUs (AMD EPYC).", "The learned potential PET-MAD, finite-difference Hessian to precondition DFT's steps, 10 runs (79 atoms): 57 to 70 s each on 4 vCPUs (Intel Xeon), summing to 10 min.", "r²SCAN single point, 16 runs (79 atoms, 1 k-point, charged cell): 22 to 29 s each on 4 vCPUs (AMD EPYC), summing to 6.7 min.", "Together these used 14 vCPU-hours."]}}